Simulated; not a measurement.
{"formula": "VSi2", "space_group": "P6_422", "property": "dilute substitutional solute", "of": {"solute": "Ir"}, "method": {"name": "r²SCAN supercell, relaxed in a fixed cell and corrected for its strain", "program": "dft", "known_error": "In pure non-magnetic metals, plain r²SCAN missed 22 measured heats of solution by 0.13 eV on average and up to 0.5, 32 changes of volume by 0.6 Å³ and up to 3.8, with transition metals' the worst, and 18 bindings with a vacancy by 0.07 eV and up to 0.2, and all three heats at saturation were 0.3 to 0.7 eV too high; no compound was checked; no magnet was checked in this functional."}, "notes": ["One atom of Ir took the place of one of V or Si in a ferromagnetic supercell of 72 atoms that repeats every 10.1 Å, and the atoms were relaxed in the fixed cell. Each of two unlike sites was calculated.", "No site between the atoms was calculated. Each relaxation kept its starting symmetry, so a lower form with less would have been missed. Zero-point motion and the entropy of vibrations are left out."], "caution": "The crystal's structure or ground state is in some doubt; see the notes after the results.", "values": {"replaces": "V", "heat_of_solution_from_its_element_eV": -0.9, "chemical_potential_of_the_replaced_atom_for_that_heat_from_its_element_eV": -1.39, "heat_of_solution_at_saturation_eV": 0.88, "change_of_volume_Å3_per_solute_atom": 0.5}, "structure": {"cell": {"a": 4.53, "c": 6.325}, "sites": [["V", "3c", 0.5, 0, 0], ["Si", "6i", 0.1626, 0.3252, 0]], "relaxed_in": "r²SCAN", "starting_structure": "a measured one from the Crystallography Open Database"}, "ground_state": {"method": "r²SCAN", "program": "dft", "energy_above_hull_meV_per_atom": 0, "magnetic_order": "ferromagnetic", "kind_of_order_is_decided_in_this_method": false}, "notes_on_the_results": {"notes": ["Its heat of solution on V is −0.90 eV, counted from fcc Ir (space group Fm-3m), so dissolving it gives off heat. That is for the growth of the host that favours the solute most, with a chemical potential, counted from the element at 0 K, of −1.39 eV for V, in equilibrium with elemental Si. It would be 1.00 eV on Si, in the growth that favours each. So those differences aren't site preferences. In a growth in which the host is poorest in V, the Ir prefers the site of V to that of Si by 2.19 eV. In a growth in which the host is poorest in Si, the Ir prefers the site of V to that of Si by 1.31 eV. At saturation the heat on V is 0.88 eV, with chemical potentials, counted from the elements at 0 K, of −1.78 eV for Ir and −1.39 eV for V, in equilibrium with elemental Si and solid Ir₃Si₅ from the Materials Project. The higher that is, the less dissolves.", "Relaxing moves the nearest atoms: 10 Si by 0.06 Å outwards on average. By the cell's stress and the host's bulk modulus, each atom of Ir would swell the crystal by 0.5 Å³, or 4% of a mean atom's volume. The Ir has next to no moment.", "The remaining notes are on the crystal's structure and ground state.", "The magnetic order is undecided, since the lowest states are too close to rank with confidence. DFT often gives a metal weak moments that the real one lacks, so this one's may not be real."]}, "run_times": {"this_property": ["Choice of a supercell: 2 s on 16 vCPUs (AMD EPYC).", "r²SCAN single point, 12 runs: from 62 s (9 atoms, 1,536 k-points, spin-polarised) to 3.9 min (72 atoms, 192 k-points) on 16 vCPUs (AMD EPYC), summing to 24 min.", "r²SCAN relaxation in a fixed cell, 8 runs (72 atoms, 3×3×3 k-mesh, spin-polarised): from 2.5 min (5 steps) to 7.5 min (4 steps) on 16 vCPUs (AMD EPYC), summing to 30 min.", "Together these used 14 vCPU-hours.", "Its runs, timed or not, include those on the perfect crystal, but not any shared ones behind its elements' energies and its competing phases."]}}